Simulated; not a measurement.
{"formula": "Tm", "space_group": "P6_3/mmc", "property": "relaxed structure and ground state", "method": {"name": "PBE+D3", "program": "our DFT code", "in_general": "The crystal is relaxed with density functional theory in our DFT code, a plane-wave PAW code, using PBE+D3, with spin. That is PBE, a GGA functional, with the D3(BJ) correction for dispersion forces. DFT starts from a learned potential's guess (PET-MAD or PET-OMat) where that lies near the starting structure, and from the starting structure too where the guess goes far. A few collinear magnetic orders are tried wherever a moment survives, and the relaxation keeps the starting symmetry unless such an order lowers it. All this is at 0 K, for perfectly ordered crystals, without zero-point energy, spin–orbit coupling or a Hubbard U.", "caveats": ["Holding 4f in the core can leave false steps in formation energy against La and Lu, which keep it in the valence. We haven't measured them in PBE+D3. A frozen 4f shell overstates the lanthanides' contraction. In our r²SCAN tests against measured cells, insulators' volumes were typically 2% too large with Pr or Nd and 1 to 2% too small with Dy to Tm, against 0.5% too large with Y, La or Lu.", "Our PAW files hold the 4f electrons of Tm in the core, as those of a trivalent ion, so its 4f moments and levels are left out unless a method treats that shell by name."]}, "notes": ["Tm is calculated as trivalent, with its 4f electrons held in the core, so their moment and levels are left out. Its PAW file is pslibrary's, regenerated by Quantum ESPRESSO 7.5's atomic code with an added f projector that was set by agreement with VASP.", "Holding 4f in the core can leave false steps in formation energy against La and Lu, which keep it in the valence. We haven't measured them in PBE+D3. A frozen 4f shell overstates the lanthanides' contraction. In our r²SCAN tests against measured cells, insulators' volumes were typically 2% too large with Pr or Nd and 1 to 2% too small with Dy to Tm, against 0.5% too large with Y, La or Lu."], "structure": {"cell": {"a": 3.513, "c": 5.452}, "sites": [["Tm", "2c", "1/3", "2/3", 0.25]], "relaxed_in": "PBE+D3", "starting_structure": "a measured one from the Crystallography Open Database", "before_relaxation": {"space_group": "P6_3/mmc", "cell": {"a": 3.543, "c": 5.571}, "sites": [["Tm", "2c", "1/3", "2/3", 0.25]]}}, "values": {"volume_Å3_per_atom": 29.14, "density_g_per_cm3": 9.63, "formation_energy_eV_per_atom": 0.0, "band_gap_eV": 0.0, "magnetic_order_without_4f_moments": "none"}, "measured": ["Measured at an unlisted temperature: a = 3.543 Å and c = 5.571 Å (Harris and Raynor, Journal of the Less-Common Metals 17, 336, 1969; COD 1540058). The relaxed volume is 3.8% smaller."], "notes_on_the_results": {"notes": ["Relaxed Tm: space group P6_3/mmc, 2 atoms in the primitive cell, 29.14 Å³ per atom, 9.63 g/cm³", "Neighbours: Tm has 12 Tm (6 at 3.40 and 6 at 3.51 Å) [anticuboctahedron].", "Formation energy: 0.000 eV per atom, from hcp Tm (space group P6_3/mmc).", "Magnetism: no moments. No lower state came from starting with parallel or opposed spins. Tm's 4f moment is left out, since its 4f electrons are held in the core.", "Band gap (PBE+D3): none, so it is a metal. The density of states at the Fermi level, averaged over about 0.1 eV, is 1.63 per eV per atom."]}, "run_times": {"this_calculation": ["Our DFT code, PBE+D3 single point, 6 runs: from 1 s (2 atoms, 1,152 k-points, light settings) to 17 s (4 atoms, 576 k-points, spin-polarised, light settings) on 4 vCPUs (AMD EPYC), summing to 44 s.", "Our DFT code, PBE+D3 relaxation, 2 runs (2 atoms): 11 s (1,764 k-points, 6 steps) and 11 s (4,332 k-points, 4 steps) on 4 vCPUs (AMD EPYC).", "Our DFT code, PBE+D3 single point with band energies (2 atoms, 847 k-points, bands at 300 k-points): 3 s on 4 vCPUs (AMD EPYC).", "s-dftd3, D3 dispersion energies at several volumes (2 atoms): 1 s on 4 vCPUs (AMD EPYC).", "Together these used 4.7 vCPU-minutes."]}}